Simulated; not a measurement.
{"series": "Core levels of the products of the adsorption of the compounds MMe3 on bare Ru(0001)", "what_changes": "the central atom M", "about": "These values are gathered from the members' own records, and the series may have further members that aren't given here. A pair of members is compared in the methods that have both. The methods disagree on it if two put it in opposite orders, each by more than any stated margin, and it's otherwise too close to tell if one is within that margin. Signs are counted likewise. A percentage is null where the mean size is within the margin. Agreement between methods doesn't show that they're right.", "quantities": [{"quantity": "shift of the named atom's line from the free molecule's, in eV", "methods_and_checks": ["Plane-wave PAW DFT in VASP 6.6.1, as the difference of total energies with and without a core hole, corrected on a surface for the hole's periodic images. Each functional takes the same structure, which r²SCAN+rVV10 in our DFT code relaxed, mostly from a learned potential's proposal. Each element's binding energies are tied to one measured line, so the functionals' agreement on their size shows little, and it's their changes between members that test them. The runs have a frozen core, and on our test molecules r²SCAN's 2p shifts of Al, Si, P and S were on average 6 to 7% larger than all-electron PySCF's, by up to 0.6 eV, and some metals' were off by as large a share or more. A small shift whose initial- and final-state parts nearly cancel can be off by a larger one. A member with unlike atoms of an element gives the sort that its note names. Unless the quantity names an element, that atom can be of another element from one member to the next, as the one that binds comes first. Outside metals each face has its own zero, its vacuum level, so a change of binding energy between faces includes that of their potentials, and spectra wouldn't show it as it stands. Members can differ in their site and coverage, and their own records have the known errors."], "members": [{"member": "AlMe3", "note": "2p3/2 of Al in CH3Al, bonded to C, and to 3 Ru of the surface; counted from free AlMe3's Al bonded to 3 C; its sort is unchecked against measurements", "r²SCAN": -2.13, "RPBE": -2.17, "PBEsol": -1.86}, {"member": "GaMe3", "note": "2p3/2 of Ga in CH3Ga, bonded to C, and to 3 Ru of the surface; counted from free GaMe3's Ga bonded to 3 C; its sort is unchecked against measurements", "r²SCAN": -2.07, "RPBE": -2.07, "PBEsol": -1.83}, {"member": "InMe3", "note": "3d5/2 of In in CH3In, bonded to C, and to 3 Ru of the surface; counted from free InMe3's In bonded to 3 C; its sort is unchecked against measurements", "r²SCAN": -1.77, "RPBE": -1.8, "PBEsol": -1.59}], "agreement": {"margin": 0.1, "all methods": {"on_each_member's_sign": {"agree": 3, "disagree": 0}, "on_each_pair's_order": {"agree": 2, "disagree": 0, "too_close_to_tell": 1}}, "RPBE against r²SCAN": {"on_each_member's_sign": {"agree": 3, "disagree": 0}, "on_each_pair's_order": {"agree": 2, "disagree": 0, "too_close_to_tell": 1}, "mean_difference": -0.0233, "mean_absolute_difference_as_percent_of_the_mean_size": 1.2, "mean_absolute_difference_in_changes_between_members_as_percent_of_their_mean_size": 11.1}, "PBEsol against r²SCAN": {"on_each_member's_sign": {"agree": 3, "disagree": 0}, "on_each_pair's_order": {"agree": 2, "disagree": 0, "too_close_to_tell": 1}, "mean_difference": 0.23, "mean_absolute_difference_as_percent_of_the_mean_size": 11.6, "mean_absolute_difference_in_changes_between_members_as_percent_of_their_mean_size": 25.0}}}, {"quantity": "C 1s binding energy from the Fermi level, in eV", "methods_and_checks": ["Plane-wave PAW DFT in VASP 6.6.1, as the difference of total energies with and without a core hole, corrected on a surface for the hole's periodic images. Each functional takes the same structure, which r²SCAN+rVV10 in our DFT code relaxed, mostly from a learned potential's proposal. Each element's binding energies are tied to one measured line, so the functionals' agreement on their size shows little, and it's their changes between members that test them. The runs have a frozen core, and on our test molecules r²SCAN's 2p shifts of Al, Si, P and S were on average 6 to 7% larger than all-electron PySCF's, by up to 0.6 eV, and some metals' were off by as large a share or more. A small shift whose initial- and final-state parts nearly cancel can be off by a larger one. A member with unlike atoms of an element gives the sort that its note names. Unless the quantity names an element, that atom can be of another element from one member to the next, as the one that binds comes first. Outside metals each face has its own zero, its vacuum level, so a change of binding energy between faces includes that of their potentials, and spectra wouldn't show it as it stands. Members can differ in their site and coverage, and their own records have the known errors."], "members": [{"member": "AlMe3", "note": "1s of C in CH3, bonded to 3 H, and to 3 Ru of the surface; its sort is unchecked against measurements", "r²SCAN": 284.18, "RPBE": 284.25, "PBEsol": 284.3}, {"member": "GaMe3", "note": "1s of C in CH3, bonded to 3 H, and to 3 Ru of the surface; its sort is unchecked against measurements", "r²SCAN": 284.15, "RPBE": 284.22, "PBEsol": 284.27}, {"member": "InMe3", "note": "1s of C in CH3, bonded to 3 H, and to 3 Ru of the surface; its sort is unchecked against measurements", "r²SCAN": 284.16, "RPBE": 284.23, "PBEsol": 284.28}], "agreement": {"margin": 0.1, "all methods": {"on_each_member's_sign": {"agree": 3, "disagree": 0}, "on_each_pair's_order": {"agree": 0, "disagree": 0, "too_close_to_tell": 3}}, "RPBE against r²SCAN": {"on_each_member's_sign": {"agree": 3, "disagree": 0}, "on_each_pair's_order": {"agree": 0, "disagree": 0, "too_close_to_tell": 3}, "mean_difference": 0.07, "mean_absolute_difference_as_percent_of_the_mean_size": 0.0, "mean_absolute_difference_in_changes_between_members_as_percent_of_their_mean_size": null}, "PBEsol against r²SCAN": {"on_each_member's_sign": {"agree": 3, "disagree": 0}, "on_each_pair's_order": {"agree": 0, "disagree": 0, "too_close_to_tell": 3}, "mean_difference": 0.12, "mean_absolute_difference_as_percent_of_the_mean_size": 0.0, "mean_absolute_difference_in_changes_between_members_as_percent_of_their_mean_size": null}}}, {"quantity": "shift from the substrate's own line, of a surface atom that the species has changed, in eV", "methods_and_checks": ["Plane-wave PAW DFT in VASP 6.6.1, as the difference of total energies with and without a core hole, corrected on a surface for the hole's periodic images. Each functional takes the same structure, which r²SCAN+rVV10 in our DFT code relaxed, mostly from a learned potential's proposal. Each element's binding energies are tied to one measured line, so the functionals' agreement on their size shows little, and it's their changes between members that test them. The runs have a frozen core, and on our test molecules r²SCAN's 2p shifts of Al, Si, P and S were on average 6 to 7% larger than all-electron PySCF's, by up to 0.6 eV, and some metals' were off by as large a share or more. A small shift whose initial- and final-state parts nearly cancel can be off by a larger one. A member with unlike atoms of an element gives the sort that its note names. Unless the quantity names an element, that atom can be of another element from one member to the next, as the one that binds comes first. Outside metals each face has its own zero, its vacuum level, so a change of binding energy between faces includes that of their potentials, and spectra wouldn't show it as it stands. Members can differ in their site and coverage, and their own records have the known errors."], "members": [{"member": "AlMe3", "note": "3d5/2 of surface Ru bonded to 9 Ru, and to C of the species; its sort is unchecked against measurements", "r²SCAN": -0.26, "RPBE": -0.25, "PBEsol": -0.23}, {"member": "GaMe3", "note": "3d5/2 of surface Ru bonded to 9 Ru, and to C of the species; its sort is unchecked against measurements", "r²SCAN": -0.21, "RPBE": -0.2, "PBEsol": -0.18}, {"member": "InMe3", "note": "3d5/2 of surface Ru bonded to 9 Ru, and to C of the species; its sort is unchecked against measurements", "r²SCAN": -0.22, "RPBE": -0.22, "PBEsol": -0.19}], "agreement": {"margin": 0.1, "all methods": {"on_each_member's_sign": {"agree": 3, "disagree": 0}, "on_each_pair's_order": {"agree": 0, "disagree": 0, "too_close_to_tell": 3}}, "RPBE against r²SCAN": {"on_each_member's_sign": {"agree": 3, "disagree": 0}, "on_each_pair's_order": {"agree": 0, "disagree": 0, "too_close_to_tell": 3}, "mean_difference": 0.00667, "mean_absolute_difference_as_percent_of_the_mean_size": 2.9, "mean_absolute_difference_in_changes_between_members_as_percent_of_their_mean_size": null}, "PBEsol against r²SCAN": {"on_each_member's_sign": {"agree": 3, "disagree": 0}, "on_each_pair's_order": {"agree": 0, "disagree": 0, "too_close_to_tell": 3}, "mean_difference": 0.03, "mean_absolute_difference_as_percent_of_the_mean_size": 13.0, "mean_absolute_difference_in_changes_between_members_as_percent_of_their_mean_size": null}}}]}